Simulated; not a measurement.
{"formula": "Ho2SbO2", "space_group": "I4/mmm", "property": "Bader charges", "method": {"name": "r²SCAN, with Bader's analysis of the density", "program": "our DFT code", "known_error": "In our tests on ten compounds of lanthanides with 4f in the core, our DFT code's charge on the lanthanide was 0.03 to 0.08 e higher than VASP's, and no other element's differed by more."}, "notes": ["A Bader charge is not an oxidation state: in a salt it's usually smaller, and in an alloy it also counts how the atoms share the space.", "Our own script averages the atoms' charges, and gives any maximum of the density on a bond between two like atoms of a non-metal or metalloid to those atoms.", "Electrons between the atoms, as in an electride, count as an atom's unless the density has a maximum there.", "The values leave out spin–orbit coupling.", "The remaining notes are on the crystal's structure and ground state.", "Ho is calculated as trivalent, with its 4f electrons held in the core, so their moment and levels are left out. Its PAW file is pslibrary's, regenerated with an added f projector that was set by agreement with VASP.", "The ground state's values with spin–orbit coupling are our DFT code's without it, plus the changes that VASP finds in r²SCAN, since our DFT code can't add it with our PAW files that hold 4f electrons in the core."], "values": {"mean_charges_e": {"Ho": 2.04, "Sb": -1.28, "O": -1.4}, "mean_basin_volumes_Å3": {"Ho": 14.8, "Sb": 41.4, "O": 12.4}}, "structure": {"cell": {"a": 3.81, "c": 13.201}, "sites": [["Ho", "4e", 0, 0, 0.3337], ["Sb", "2a", 0, 0, 0], ["O", "4d", 0, 0.5, 0.25]], "relaxed_in": "r²SCAN", "starting_structure": "a calculated one from the Materials Project"}, "ground_state": {"method": "r²SCAN", "program": "our DFT code", "energy_above_hull_meV_per_atom": 0, "magnetic_order_without_4f_moments": "none"}, "run_times": {"this_property": ["Our DFT code, r²SCAN single point with Bader charges (5 atoms, 972 k-points): 11 s on 4 vCPUs (AMD EPYC)."]}}